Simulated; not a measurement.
{"formula": "Ca2La2Zn3", "space_group": "R-3m", "property": "Bader charges", "method": {"name": "r²SCAN, with Bader's analysis of the density", "program": "our DFT code", "known_error": "In our tests on over 100 crystals, our DFT code's and VASP's mean charges of an element differed by 0.01 e in the median, and by about 0.3 e at most, in perchlorates, where our DFT code's match a calculation with all the electrons."}, "notes": ["Sites are numbered by element in the order of the structure's list, and are given only where an element's atoms differ by 0.05 e or more.", "A Bader charge is not an oxidation state: in a salt it's usually smaller, and in an alloy it also counts how the atoms share the space.", "Our own script averages the atoms' charges, and gives any maximum of the density on a bond between two like atoms of a non-metal or metalloid to those atoms.", "Electrons between the atoms, as in an electride, count as an atom's unless the density has a maximum there."], "structure": {"cell": {"a": 5.244, "c": 25.266}, "sites": [["Ca", "6c", 0, 0, 0.1275], ["La", "6c", 0, 0, 0.3805], ["Zn", "3a", 0, 0, 0], ["Zn", "6c", 0, 0, 0.2538]], "relaxed_in": "r²SCAN", "starting_structure": "a calculated one from the Alexandria database"}, "values": {"mean_charges_e": {"Ca": 1.19, "La": 1.09, "Zn": -1.52}, "charges_of_unlike_sites_e": {"Zn1": -1.06, "Zn2": -1.74}, "mean_basin_volumes_Å3": {"Ca": 18.9, "La": 28.2, "Zn": 35.4}}, "ground_state": {"method": "r²SCAN", "program": "our DFT code", "energy_above_hull_meV_per_atom": 69, "magnetic_order": "none"}, "run_times": {"this_property": ["Our DFT code, r²SCAN single point with Bader charges (7 atoms, 500 k-points): 14 s on 4 vCPUs (AMD EPYC)."]}}